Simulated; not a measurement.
{"formula": "CaTaAs2", "space_group": "R-3m", "property": "optical response and colour of a metal", "method": {"name": "r²SCAN", "program": "dft", "known_error": "In our tests on 21 metals, its reflectance near 633 nm missed the measured one by 4 percentage points in the median, but by 19 to 28 in copper, TiN and AuAl₂, and in an earlier test by 38 in VN."}, "notes": ["The spectrum is that of independent particles, without local fields or spin–orbit coupling. The free electrons' damping isn't calculated, but taken as 0.1 eV. The transitions between bands are smeared by 0.1 eV, and their lifetimes, which would smooth peaks and dips, are left out.", "A reflectance is a flat surface's at normal incidence, and the colour is that of its mirror reflection in daylight. They and ε are means over polarisations. The film is free-standing and has that mean ε, and the sunlight is AM1.5G. The sphere is far smaller than the wavelength, and a value for a range is a mean over photon energy. The dip is the lowest clear local minimum from 390 to 750 nm, and its place is only rough.", "These are the figures of the magnetic order that is given, and can change much with that order. The plasma energy and colour can be far off if the moments are false.", "The lowest plasmon is taken as the first energy at which ε₁ rises through zero with an ε₂ under 2, or under 5 if that zero is sharp. The strongest peak of energy loss can lie far higher. Over 8 eV ε₁ often grazes zero, so the plasmon can be many eV wide, and another zero could have counted. Its energy hasn't been tested against measurement."], "caution": "The crystal's structure or ground state is in some doubt; see the notes after the results.", "values": {"unscreened_plasma_energy_of_free_electrons_eV": 3.49, "least_unscreened_plasma_energy_over_polarisations_eV": 1.63, "polarisation_of_plasmon_and_onset": "across c", "lowest_plasmon_eV": 17.63, "interband_onset_eV": null, "reflectance_percent": {"450 nm": 32, "550 nm": 30, "633 nm": 42, "650 nm": 44}, "permittivity_at_633_nm": {"ε1": 2.7, "ε2": 6.8}, "dip_in_reflectance": {"wavelength_nm": 530, "reflectance_percent": 30}, "interband_ε2": {"0.5 eV": 19, "0.75 eV": 19, "1 eV": 19, "1.25 eV": 15, "1.5 eV": 12, "2 eV": 6.4, "3 eV": 9.0, "5 eV": 12}, "colour_CIELAB": {"L*": 64, "a*": 9, "b*": 1, "C*": 9}, "sunlight_absorbed_by_an_opaque_piece_percent": 55, "daylight_through_a_10_nm_film_percent": 51, "width_of_hyperbolic_range_eV": 0.0, "absorption_of_a_small_sphere_in_water_um2_per_um3": {"400 to 700 nm": 15, "700 to 1350 nm": 6.6}, "mean_interband_ε2_from_800_to_2500_nm": 17}, "structure": {"cell": {"a": 3.788, "c": 20.39}, "sites": [["Ca", "3a", 0, 0, 0], ["Ta", "3b", 0, 0, 0.5], ["As", "6c", 0, 0, 0.24]], "relaxed_in": "r²SCAN", "starting_structure": "a calculated one from the Alexandria database"}, "ground_state": {"method": "r²SCAN", "program": "dft", "energy_above_hull_meV_per_atom": 69, "magnetic_order": "antiferromagnetic", "kind_of_order_is_decided_in_this_method": false}, "notes_on_the_results": {"notes": ["The free electrons' plasma energy is 3.49 eV (4.1 across c and 1.6 along c). The plasmon is given for light polarised across c, where the crystal conducts best. That polarisation's ε₁ first rises through zero at 2.12 eV, but with an ε₂ of 6.0 that is too damped to count as a plasmon. The lowest zero that is sharp, or has little loss, is the plasmon at 17.63 eV.", "Up to 8 eV, the mean ε₂ of the transitions between bands has a local peak of 13 at 4.5 eV. For light polarised across c, the ε₂ of the transitions between bands is already over 1 at 0.3 eV, the lowest energy that is looked at, so no onset is given. A clear window, in which it stays under 1 just above the plasmon, is looked for only where the plasmon lies under 5 eV.", "At 633 nm, by axis, ε is −2.4 + 7.3i across c and 13 + 5.8i along c. Depending on the polarisation, it reflects 46% across c and 35% along c, a contrast of 11 points.", "Between 0.5 and 5 eV, a small sphere of it in water absorbs with its most prominent peak at 2.04 eV, where its cross-section for each volume is 21 μm² per μm³ and ε is −1.2 + 6.5i for the polarisation that absorbs most. By 5 eV that cross-section has risen further, to 36. The sphere's plasmon needs ε₁ near −3.5 and a small ε₂.", "From 0.62 eV to 2.11 eV, ε₁ is negative for one polarisation and positive for another, and that is the widest of several such stretches. But to count as hyperbolic it has to be larger in size than ε₂ in both, and no such range is 0.05 eV wide. Within that stretch it comes nearest at 0.69 eV, where ε is −18 + 30i across c and 3.5 + 5.5i along c.", "The remaining notes are on the crystal's structure and ground state.", "The magnetic order is undecided, since the lowest states are too close to rank with confidence. DFT often gives a metal weak moments that the real one lacks, so this one's may not be real."]}, "run_times": {"this_property": ["r²SCAN single point with independent-particle optics (8 atoms, 1,568 k-points, 123 bands, k·p interpolation between the k-points, spin-polarised): 98 s on 16 vCPUs (AMD EPYC)."]}}